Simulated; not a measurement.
{"formula": "K3PrEr2Se6", "space_group": "C2/m", "property": "electric field gradients and quadrupole couplings", "method": {"name": "r²SCAN+rVV10", "program": "our DFT code", "known_error": "In our tests on 74 crystals, 83 quadrupole couplings of various elements lay typically 10% from the measured ones, and within 25% four times in five, though small ones can be far off."}, "notes": ["The gradients are for atoms at rest. Vzz is the tensor's principal value of largest size. A coupling is the size of eQVzz/h, for the isotope's tabulated quadrupole moment Q (Stone, IAEA, INDC(NDS)-0833, 2021). A site's number counts its element's sites in the structure's order.", "Any hyperfine field from the 4f moments of Pr and Er is left out.", "The remaining notes are on the crystal's structure and ground state.", "Pr and Er are calculated as trivalent, with their 4f electrons held in the core, so those moments and levels are left out. Their PAW files are pslibrary's, regenerated with an added f projector that was set by agreement with VASP.", "The gap in r²SCAN+rVV10 is usually too narrow, but the 4f levels that are left out, above all Pr's and Tb's, can really lie inside a wide gap, and make the real one narrower still."], "values": {"sites": {"K1": {"Vzz_1e21_V_per_m2": -1.54, "asymmetry": 0.02, "Vzz_axis": "along c", "isotope": "39K", "quadrupole_coupling_size_MHz": 2.25, "highest_NQR_line_MHz": 1.13}, "K2": {"Vzz_1e21_V_per_m2": -1.42, "asymmetry": 0.11, "Vzz_axis": "at 44° to its shortest bond (to Se)", "isotope": "39K", "quadrupole_coupling_size_MHz": 2.07, "highest_NQR_line_MHz": 1.04}, "Pr": {"Vzz_1e21_V_per_m2": null}, "Er": {"Vzz_1e21_V_per_m2": null}, "Se1": {"Vzz_1e21_V_per_m2": -1.52, "asymmetry": 0.25}, "Se2": {"Vzz_1e21_V_per_m2": -1.46, "asymmetry": 0.24}}}, "structure": {"cell": {"a": 7.28, "b": 12.612, "c": 7.941, "beta": 107.83}, "sites": [["K", "2a", 0, 0, 0], ["K", "4g", 0, 0.3361, 0], ["Pr", "2d", 0, 0.5, 0.5], ["Er", "4h", 0, 0.167, 0.5], ["Se", "4i", 0.2236, 0, 0.7083], ["Se", "8j", 0.2427, 0.3271, 0.7092]], "relaxed_in": "r²SCAN+rVV10", "starting_structure": "a calculated one from the Alexandria database"}, "ground_state": {"method": "r²SCAN+rVV10", "program": "our DFT code", "energy_above_hull_meV_per_atom": 6, "magnetic_order_without_4f_moments": "none"}, "notes_on_the_results": {"notes": ["In 10²¹ V/m², Vzz comes out as +3.86 (asymmetry 0.02) at Pr and +1.45 (asymmetry 0.06) at Er. That isn't given as a value, since the 4f electrons are frozen as a round shell, which leaves out their own gradient."]}, "run_times": {"this_property": ["Our DFT code, r²SCAN+rVV10 single point with electric field gradients (12 atoms, 108 k-points): 16 s on 16 vCPUs (Intel Xeon)."]}}